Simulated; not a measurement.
{"formula": "Cd2SnGeP4", "space_group": "I-4", "property": "electronic permittivity and Born charges", "method": {"name": "HSE06 perturbation theory, with the ions held, on the structure from r²SCAN", "program": "dft", "known_error": "In our tests of HSE06 on 19 crystals without moments, the electronic permittivity was typically 2% from the measured one, and at worst 35% too low."}, "notes": ["The indices and the reflectance, at normal incidence, hold well below the gap and above the vibrations, and the polarisability is by Clausius and Mossotti's relation. A single permittivity is a mean over directions, and the single index and the reflectance follow from the mean electronic permittivity. The principal indices are listed lowest first, and the birefringence is their spread.", "Tensors have x along a and y in the plane of a and b, and a Born tensor is that of the atom at its site's listed position, with a row for each direction of the field. An element's sites are numbered in the structure's order.", "The structure's stability wasn't tested in HSE06.", "The values leave out spin–orbit coupling."], "caution": "Some of these results are doubtful; see the notes after them.", "structure": {"cell": {"a": 5.844, "c": 11.229}, "sites": [["Cd", "2a", 0, 0, 0], ["Cd", "2c", 0, 0.5, 0.25], ["Sn", "2b", 0, 0, 0.5], ["Ge", "2d", 0, 0.5, 0.75], ["P", "8g", 0.2293, 0.2649, 0.6309]], "relaxed_in": "r²SCAN", "starting_structure": "a calculated one from the Open Quantum Materials Database"}, "values": {"electronic_permittivity": 9.82, "refractive_index": 3.13, "principal_refractive_indices": [3.124, 3.124, 3.153], "birefringence": 0.029, "reflectance_below_the_gap": 0.266, "electronic_polarisability_Å3_per_formula_unit": 34.2, "electronic_permittivity_tensor": [[9.76, 0, 0], [0, 9.76, 0], [0, 0, 9.94]], "born_charges_e": [{"site": "Cd1", "mean": 2.03, "tensor": [[2.1, 0.05, 0], [-0.05, 2.1, 0], [0, 0, 1.89]]}, {"site": "Cd2", "mean": 2.08, "tensor": [[2.27, -0.12, 0], [0.12, 2.27, 0], [0, 0, 1.69]]}, {"site": "Sn", "mean": 2.64, "tensor": [[2.55, -0.23, 0], [0.23, 2.55, 0], [0, 0, 2.8]]}, {"site": "Ge", "mean": 2.31, "tensor": [[2.26, 0.39, 0], [-0.39, 2.26, 0], [0, 0, 2.4]]}, {"site": "P", "mean": -2.26, "tensor": [[-2.22, 0.09, 0.13], [0.13, -2.37, -0.21], [0.12, -0.06, -2.2]]}]}, "ground_state": {"method": "r²SCAN", "program": "dft", "energy_above_hull_meV_per_atom": 4, "magnetic_order": "none"}, "notes_on_the_results": {"notes": ["Where the gap without exact exchange is narrow or closed, as it is here, HSE06's electronic permittivity can be far off.", "The remaining notes are on the crystal's structure and ground state.", "At its size, the gap in r²SCAN is typically 20 to 40% too narrow, by our tests, and can be under half the real one."]}, "run_times": {"this_property": ["HSE06 single point (8 atoms, 4×4×4 k-mesh): 37 s on 16 vCPUs (AMD EPYC).", "HSE06 DFPT permittivity and Born charges with their ground state (8 atoms, 4×4×4 k-mesh, 8×8×8 k-mesh for the field's response in a reduced basis, 2×2×2 k-mesh for the exact exchange in that response): 6.6 min on 32 vCPUs (AMD EPYC).", "Together these used 3.7 vCPU-hours."]}}